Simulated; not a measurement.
{"formula": "La6FeIn2", "space_group": "I4/mmm", "property": "electric field gradients and quadrupole couplings", "method": {"name": "r²SCAN", "program": "dft", "known_error": "In our tests on 74 crystals, 83 quadrupole couplings of various elements lay typically 10% from the measured ones, and within 25% four times in five, though small ones can be far off."}, "notes": ["The gradients are for atoms at rest. Vzz is the tensor's principal value of largest size. A coupling is the size of eQVzz/h, for the isotope's tabulated quadrupole moment Q (Stone, IAEA, INDC(NDS)-0833, 2021). A site's number counts its element's sites in the structure's order.", "Spin–orbit coupling is left out, which can move the gradients at and beside In. In our tests it moved some heavy elements' by next to nothing, and Bi's in Bi₂Se₃ by over half.", "The remaining notes are on the crystal's structure and ground state.", "r²SCAN puts the magnetic metals Cr, Fe and Co too low in energy beside many of their compounds, so one that has been made can seem unstable, most of all where that element is among its competing phases."], "caution": "Some of these results are doubtful; see the notes after them.", "structure": {"cell": {"a": 7.333, "c": 10.588}, "sites": [["La", "4e", 0, 0, 0.2674], ["La", "8h", 0.2418, 0.2418, 0], ["Fe", "2a", 0, 0, 0], ["In", "4d", 0, 0.5, 0.25]], "relaxed_in": "r²SCAN", "starting_structure": "a calculated one from the Alexandria database"}, "values": {"sites": {"La1": {"Vzz_1e21_V_per_m2": 5.77, "asymmetry": 0.0, "isotope": "139La", "quadrupole_coupling_size_MHz": 28.7, "highest_NQR_line_MHz": 6.16}, "La2": {"Vzz_1e21_V_per_m2": 23.0, "asymmetry": 0.05, "isotope": "139La", "quadrupole_coupling_size_MHz": 115, "highest_NQR_line_MHz": 24.6}, "Fe": {"Vzz_1e21_V_per_m2": -11.3, "asymmetry": 0.0}, "In": {"Vzz_1e21_V_per_m2": -0.63, "asymmetry": 0.0, "Vzz_axis": "along c", "isotope": "115In", "quadrupole_coupling_size_MHz": 11.8, "highest_NQR_line_MHz": 1.97}}}, "ground_state": {"method": "r²SCAN", "program": "dft", "energy_above_hull_meV_per_atom": 54, "magnetic_order": "none"}, "notes_on_the_results": {"notes": ["At In, a coarser mesh of k-points changes the gradient by 6%.", "By Löwdin's projections, In's p orbital along the axis of Vzz holds 0.84 electrons, and the two across it 0.82 each on average. These counts move charge from anions to cations, so they compare only between sites with like neighbours, and to about 0.03 electron. In our tests an imbalance of under 0.2 electron followed the gradient poorly.", "At La1, La2 and Fe, a coarser mesh of k-points may change the gradient by up to a quarter, or by 0.04 × 10²¹ V/m² where it is small.", "The remaining notes are on the crystal's structure and ground state.", "The crystal's relaxation began in space group C2/m with 9 atoms in the primitive cell, and ended within 0.03 Å of the higher symmetry of space group I4/mmm."]}, "run_times": {"this_property": ["r²SCAN single point with electric field gradients, 2 runs (9 atoms): 12 s (9×9×9 k-mesh) and 19 s (11×11×11 k-mesh) on 16 vCPUs (AMD EPYC).", "r²SCAN single point (9 atoms, 7×7×7 k-mesh): 31 s on 4 vCPUs (AMD EPYC).", "Together these used 10 vCPU-minutes."]}}